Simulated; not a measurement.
{"fragment": "Al(CH3)2Cl", "formula": "AlC2H6Cl", "face": "Ru(0001)", "about": "Part of a network of reactions for the thermal atomic layer deposition of Ru on itself. The slab was cut from the crystal at rev-vdW-DF2's lattice (a = 2.711, c = 4.276 Å), and is 6.4 Å thick, with its lowest 50% of atoms held. In rev-vdW-DF2's tests of this slab with Cl, CO and an adatom, a finer k-mesh than the energies' moved an energy of adsorption by up to 0.01 eV (0.5%), a wider cell (where the site was the same) by 0.01 eV (0.6%), and more held layers by 0.07 eV (3.3%), where the percentages are of those energies' mean size.", "method": "Plane-wave PAW DFT. rev-vdW-DF2 made the structures and vibrations, from starts that learned potentials proposed, and r²SCAN+rVV10, optB88-vdW and RPBE are single points on those structures. optB88-vdW is close kin to rev-vdW-DF2, so their agreement shows little, and RPBE has no dispersion, so it binds large fragments too weakly. A star marks what is adsorbed. Each fragment is alone in its cell on a clean face, where a film that grows is crowded and rough. Energies are electronic, with no zero-point energy unless they say so. The slab is Ru64, with its lowest 32 atoms held, in a cell of 1.02 nm² by 25 Å, with a dipole correction. Its k-mesh is 2×2 shifted for structures and 3×3 shifted for energies, which are extrapolated from a Gaussian smearing of 0.2 eV. Each energy had a search for lower electronic states. rev-vdW-DF2's also tested for a magnet, and the other methods have spin only where it found one. Free molecules and solids were relaxed in rev-vdW-DF2 too, in cells and meshes of their own, and each method has one cutoff for them and the slab. Atoms count as bonded within 1.22 times the sum of their covalent radii plus 0.1 Å, and hollows of different stacking aren't told apart. Wavenumbers are with the slab held still, so by the reduced mass the stretch of a bond to one of its atoms is too low, by up to about half where that atom is much the lighter.", "search": "The learned potential PET-MAD relaxed 112 starts, which were made by bringing the free molecule down onto the face, and as that could put its centre on the slab, 48 more that were docked. It then tried 64 changes to the lowest. Another learned potential relaxed 144 more starts. DFT relaxed 5 of the proposed structures.", "known_errors": ["Against 9 binding energies of H, O and small molecules on Ru, Rh and Ir, derived from measurements, the mean absolute error was 0.33 eV (29% of the mean size) in rev-vdW-DF2, 0.49 (43%) in r²SCAN+rVV10, 0.33 (29%) in optB88-vdW and 0.29 (25%) in RPBE. In rev-vdW-DF2, all of them were too strong. RPBE's error is mostly that of NH₃ and two alkanes, which it binds too weakly or not at all. In rev-vdW-DF2, 7 differences between them of over 0.2 eV (0.61 on average) were 25% off, and 100% had the right sign. So rev-vdW-DF2 missed our pass mark (0.2 eV and 25%, with differences under 50% off and 85% right in sign). Trends between faces are barely tested. No measured case had a halogen, a precursor or a large ligand, or was on Mo or a compound.", "In all 26 whole reactions that were checked against tabulated enthalpies (of metal halides, carbonyls and RuO₄), all four methods put the way from the gaseous precursor to the film too far uphill, by a mean 1.6 to 1.9 eV a molecule (47% to 57% of the mean size). Their spread doesn't show this error, and how it's shared among the steps is unknown.", "A random 75 early fragments were searched again, about three times as hard and from another seed. In rev-vdW-DF2 that found a state over 0.1 eV lower (3% of a mean formation energy) in 6 of them, by at most 0.8 eV. The larger ones among them had had about 50 to 65 starts on PET-MAD, where later ones have 112."], "first_starts_that_became_something_else_on_PET-MAD": {"Al(CH3)2* + Cl*": 13}, "adsorption_energy_eV": {"reaction": "Al(CH3)2Cl(g) → Al(CH3)2Cl*", "rev-vdW-DF2": -1.87, "r²SCAN+rVV10": -2.35, "optB88-vdW": -1.78, "RPBE": -0.44, "range": "1.91 eV, 119% of their mean size (0.57 eV without RPBE)", "signs": "agree"}, "formation_energy_eV": {"reaction": "Al(solid) + 2 CH4(g) + HCl(g) → Al(CH3)2Cl* + 1.5 H2(g)", "rev-vdW-DF2": -1.73, "r²SCAN+rVV10": -2.12, "optB88-vdW": -1.85, "RPBE": -0.19, "range": "1.93 eV, 131% of their mean size (0.39 eV without RPBE)", "signs": "agree"}, "desorption": {"about": "Whole, by detailed balance with an ideal gas, assuming that every collision sticks with no barrier, on 15 sites a nm². It may react sooner. The adsorbate's atoms vibrate harmonically on a rigid slab, with imaginary modes and those under 50 cm⁻¹ raised to that, which understates the entropy of what is loosely bound.", "°C": [200, 300, 400], "rev-vdW-DF2_zero_point_change_on_adsorbing_eV": -0.02, "free_energy_of_adsorption_at_10_Pa_eV": {"rev-vdW-DF2": [-0.49, -0.2, 0.08], "r²SCAN+rVV10": [-0.96, -0.68, -0.4], "optB88-vdW": [-0.4, -0.11, 0.17]}, "log10_rate_constant_per_s": {"rev-vdW-DF2": [-1.3, 2.1, 4.4], "r²SCAN+rVV10": [-6.3, -2.1, 0.9], "optB88-vdW": [-0.3, 2.9, 5.1], "range": [6.0, 5.0, 4.2]}, "unbound_at_this_structure_or_too_weakly_bound_for_a_rate_in": ["RPBE"]}, "in_rev-vdW-DF2": {"bonded": "Al to 3 Ru; Cl to 1 Ru", "bonds_to_the_slab_Å": {"Al1–Ru(s)": [2.53, 2.53, 2.64], "Cl10–Ru(s)": [2.55]}, "own_bonds_Å": {"Al1–C2": 2.01, "Al1–C6": 2.01, "Al1–Cl10": 2.24}, "bader_charge_e": 0.26, "bader_charges_e": {"Al1": 2.21, "C2": -0.72, "C6": -0.72, "Cl10": -0.7}, "work_function_eV": {"clean": 5.3, "with_it": 4.58}, "d_band_centre_of_the_bonded_atoms_when_clean_eV": -1.46, "largest_move_of_a_slab_atom_Å": 0.12, "wavenumbers_cm-1": "59 83 93 148 152 158 170 178 213 223 230 358 383 501 564 583 644 663 1153 1162 1329 1340 1357 1365 2762 2762 2931 2933 3009 3010", "structure_Å": "Al1 0.00 0.00 2.03; C2 -1.59 -1.07 2.62; H3 -2.39 -1.57 2.03; H4 -2.13 -0.36 3.27; H5 -1.15 -1.89 3.22; C6 0.13 1.91 2.62; H7 0.16 2.85 2.03; H8 1.06 1.93 3.23; H9 -0.76 2.03 3.26; Cl10 1.89 -1.09 2.56; Ru(s) -1.35 -0.87 0.08; Ru(s) 1.51 -0.87 0.05; Ru(s) 0.08 1.61 0.08"}, "doubts": ["Some of these results are doubtful; see the notes after them."], "notes_on_the_results": {"doubts": ["In DFT 4 of its 5 starts didn't stay whole, and the lowest of those became Al(CH3)Cl* + CH3*, so this minimum may be a high and short-lived one, whose energy is no guide to how strongly the face binds it."]}, "run_times": ["a search for a fragment's poses with the learned potential PET-MAD (74 atoms): 681 s on 16 vCPUs (AMD EPYC).", "relaxations with a learned potential, and not DFT (74 atoms): 30 s on one shared H100.", "rev-vdW-DF2 relaxation of a slab, 6 runs (64 to 74 atoms): 29 to 596 s each on 16 vCPUs (AMD EPYC, Intel Xeon).", "rev-vdW-DF2 single point on a slab, with a search for lower electronic states, 3 runs (64 to 74 atoms): 18 to 319 s each on 16 vCPUs (AMD EPYC).", "r²SCAN+rVV10 single point on a slab, with a search for lower electronic states, 2 runs (64 to 74 atoms): 115 to 155 s each on 16 vCPUs (AMD EPYC).", "optB88-vdW single point on a slab, with a search for lower electronic states, 2 runs (64 to 74 atoms): 35 to 56 s each on 16 vCPUs (AMD EPYC).", "RPBE single point on a slab, with a search for lower electronic states, 2 runs (64 to 74 atoms): 31 to 129 s each on 16 vCPUs (AMD EPYC, Intel Xeon).", "rev-vdW-DF2 force constants of an adsorbate by finite differences in the DFT code, 2 runs (74 atoms): 520 to 1,673 s each on 16 vCPUs (AMD EPYC, Intel Xeon)."]}